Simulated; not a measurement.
{"title": "Ge in place of Si, by its depth in Si(001)-2×1, calculated in a cell of four dimers", "sort": "surface segregation", "process": "epitaxy on Si from the vapour, or its doping, pretreatment or contamination", "equation": "Ge (deep) + Si (shallow) → Ge (shallow) + Si (deep)", "surface": "Si(001)-2×1, calculated in a cell of four dimers: rows of dimers, four to a cell. It is clean.", "series": [{"series": "surface segregation, as the face changes (dopant: Ge; crystal: Si; cover: none)", "what_changes": "the face", "here": "(001)-2×1 in a cell of four dimers"}, {"series": "surface segregation, as the dopant changes (crystal: Si; face: (001)-2×1 in a cell of four dimers; cover: none)", "what_changes": "the dopant", "here": "Ge"}], "method": {"slab": "The slab has 14 atomic layers, and was built at the bulk's r²SCAN+rVV10 lattice constants. Its lowest two layers are held, as is the underside's ending of H. The top's reconstruction and cover were chosen, and weren't tested against others. The dopant was relaxed from the lattice's sites. No other form, such as an interstitial, was searched for. For this record DFT relaxed all but the 32 held atoms of the slab's 128 (GeSi₁₁₁H₁₆), in a periodic cell of 10.87 by 10.87 Å at 90° (1.18 nm²) that is 32.5 Å high. Any DFT that went into making the slab beforehand, as for its lattice constants, was done in our DFT code, another plane-wave PAW code.", "dft": "Plane-wave PAW DFT in VASP 6.6.1, with a cutoff of 500 eV, a 2×2 mesh of k-points shifted from Γ by 0.5 and 0.5 of a step, Gaussian smearing of 0.02 eV and a dipole correction. The PAW datasets are VASP's Ge_d, H_GW and Si, whose projectors are applied in real space on slabs. Structures were converged on r²SCAN+rVV10's own forces, to 0.03 eV/Å unless a doubt says otherwise, by our optimiser, in which a learned potential only chooses the next point. Each energy is then a single point from a fresh start, with its total moment held at a whole number. Where a closed shell on a slab had orbitals that polarise easily, or a narrow gap, a start with opposed moments was tried too, and a triplet if that won, if the gap was narrow or, in r²SCAN+rVV10, if one atom had filled and empty levels close together. A molecule with a small gap was tried at other total moments. Other methods began from r²SCAN+rVV10's moments, and on a slab kept an open shell's total. The lowest state is given, and that search can miss a lower one. The values in HSE06-D3(BJ), rev-vdW-DF2 and RPBE are such single points on r²SCAN+rVV10's structures, and not those methods' own minima or saddles. RPBE has no dispersion term, so can put a state that dispersion binds, as it does a large adsorbed molecule, far too high. Short launches in RPBE start each run, seed its spins, and print the charges of r²SCAN+rVV10's orbitals, which they then hold still. Their energies and forces, of which VASP can warn, aren't used.", "search": "Each slab was relaxed by DFT from the built lattice, with no search for rebuilt forms, so a lower form may exist."}, "known_errors": ["This sort of step missed our check against measurements. Against 6 measured segregation enthalpies on Si(001) and Ge(001), r²SCAN+rVV10 was off by 0.29 eV on average (53% of their mean size), and too low in 4. On the same structures the error was 0.30 eV (53%) in HSE06-D3(BJ), 0.26 eV (47%) in rev-vdW-DF2, 0.28 eV (51%) in RPBE. Of 9 differences over 0.3 eV between those cases, r²SCAN+rVV10 had the right sign in 8, and was off by 0.39 eV (72%) on average. The references are all one laboratory's, from growth that may not have reached equilibrium, and no compound was checked. These checks, and any counts of repeated searches, are from calculations in our DFT code, another code. On our DFT code's structures for 81 cases, VASP's barriers and energies differed from that code's by a mean 0.016 eV in r²SCAN+rVV10 (1.4% of their mean size), by 0.009 eV or less in HSE06-D3(BJ) and RPBE (under 1%), and by 0.031 eV in rev-vdW-DF2 (3%). In the 38 quickest of 64 cases that were repeated whole, r²SCAN+rVV10's values differed by a median 0.013 eV (1%). But three of those searches ended with another path or site, and had values up to fourfold, or 1.5 eV, apart.", "In our DFT code, a finer k-mesh moved barriers and reaction energies by under 0.01 eV on average (under 1%), and by 0.17 eV at most.", "Segregation energies can depend more on the k-mesh than that average, where the dopant gives a carrier. A dopant can also give its carrier to the surface's own states, and its energy then needn't have levelled off by the deep reference's layer. Those tests were in our DFT code.", "Energies are electronic ones, extrapolated to no smearing, with no zero-point, thermal or entropy terms and no spin–orbit coupling. They hold for this slab and coverage, and the slab's size wasn't varied for this case."], "values": [{"quantity": "segregation energy to the top atomic layer", "definition": "The neutral slab's energy with the Ge atom there, less that with it in the ninth atomic layer, so it's negative where the shallower site is favoured. There is one Ge atom to 118 Å² of the face, so neither state is the dilute bulk's.", "eV": {"r²SCAN+rVV10": -0.34, "HSE06-D3(BJ)": -0.33, "rev-vdW-DF2": -0.42, "RPBE": -0.43}, "agreement": "The slab's 3 methods with dispersion agree on the sign, and span 0.09 eV, or 26% of r²SCAN+rVV10's value. RPBE, without dispersion, has the same sign as r²SCAN+rVV10."}, {"quantity": "segregation energy to the second atomic layer", "definition": "As for the value before, at this site.", "eV": {"r²SCAN+rVV10": -0.02, "HSE06-D3(BJ)": -0.02, "rev-vdW-DF2": -0.05, "RPBE": -0.04}, "agreement": "The slab's 3 methods with dispersion agree on the sign, and span 0.03 eV."}, {"quantity": "segregation energy to the third atomic layer (between the dimer rows)", "definition": "As for the value before, at this site.", "eV": {"r²SCAN+rVV10": -0.04, "HSE06-D3(BJ)": -0.05, "rev-vdW-DF2": -0.06, "RPBE": -0.06}, "agreement": "The slab's 3 methods with dispersion agree on the sign, and span 0.02 eV. RPBE, without dispersion, has the same sign as r²SCAN+rVV10."}, {"quantity": "segregation energy to the third atomic layer (under a dimer row)", "definition": "As for the value before, at this site.", "eV": {"r²SCAN+rVV10": 0.03, "HSE06-D3(BJ)": 0.05, "rev-vdW-DF2": 0.02, "RPBE": 0.03}, "agreement": "The slab's 3 methods with dispersion agree on the sign, and span 0.03 eV."}, {"quantity": "segregation energy to the fourth atomic layer (between the dimer rows)", "definition": "As for the value before, at this site.", "eV": {"r²SCAN+rVV10": -0.04, "HSE06-D3(BJ)": -0.05, "rev-vdW-DF2": -0.04, "RPBE": -0.05}, "agreement": "The slab's 3 methods with dispersion agree on the sign, and span 0.01 eV. RPBE, without dispersion, has the same sign as r²SCAN+rVV10."}, {"quantity": "segregation energy to the fourth atomic layer (under a dimer row)", "definition": "As for the value before, at this site.", "eV": {"r²SCAN+rVV10": 0.02, "HSE06-D3(BJ)": 0.03, "rev-vdW-DF2": 0.01, "RPBE": 0.03}, "agreement": "The slab's 3 methods with dispersion agree on the sign, and span 0.02 eV."}, {"quantity": "segregation energy to the sixth atomic layer", "definition": "As for the value before, at this site.", "eV": {"r²SCAN+rVV10": 0.0, "HSE06-D3(BJ)": 0.0, "rev-vdW-DF2": 0.0, "RPBE": 0.0}, "agreement": "The slab's 3 methods with dispersion span 0.00 eV."}], "notes": ["HSE06-D3(BJ)'s exact exchange is on VASP's coarser grid (PRECFOCK = Fast). "], "states": {"about": "All of these are r²SCAN+rVV10's, unless a key names another method. An atom's number is its place in the cell, and a bonded neighbour is any atom within about 1.3 times the sum of the covalent radii, which at a saddle can be a mere contact. A slab's gap and edges are those of the whole thin slab at its k-points, surface states and underside included, so they aren't the material's own. Those points omit Γ, so they can overstate even the slab's gap, and serve only to compare states. The dipole is the whole cell's, and is positive where its positive end is on top. Bader's charges are left out where their basins were doubtful, and on a slab with covalent bonds between like atoms, where their signs can mislead. Hirshfeld's are on another scale, and are usually several times smaller. ", "each": [{"state": "Ge in the top atomic layer", "formula": "GeSi₁₁₁H₁₆", "forms_relaxed_by_dft": 2, "bonded_neighbours_Å": {"Ge6": "Si8 2.44, Si12 2.47, Si13 2.47"}, "hirshfeld_charges_e": {"Ge6": -0.06}, "gap_eV": {"r²SCAN+rVV10": 0.45, "HSE06-D3(BJ)": 0.79}, "band_edges_from_the_vacuum_eV": {"r²SCAN+rVV10": {"highest_filled": -5.3, "lowest_empty": -4.86}, "HSE06-D3(BJ)": {"highest_filled": -5.43, "lowest_empty": -4.64}}, "dipole_e_Å": -0.14, "positions_Å": "Ge6 5.85 5.85 24.90; Si8 7.47 7.47 24.05; Si12 6.79 4.22 23.30; Si13 4.22 6.79 23.30"}, {"state": "Ge in the second atomic layer", "formula": "GeSi₁₁₁H₁₆", "forms_relaxed_by_dft": 4, "bonded_neighbours_Å": {"Ge12": "Si6 2.37, Si20 2.42, Si4 2.44, Si22 2.44"}, "hirshfeld_charges_e": {"Ge12": -0.01}, "gap_eV": {"r²SCAN+rVV10": 0.47, "HSE06-D3(BJ)": 0.83}, "band_edges_from_the_vacuum_eV": {"r²SCAN+rVV10": {"highest_filled": -5.34, "lowest_empty": -4.87}, "HSE06-D3(BJ)": {"highest_filled": -5.49, "lowest_empty": -4.66}}, "dipole_e_Å": -0.15, "positions_Å": "Si4 8.64 3.15 24.79; Si6 6.13 6.18 24.05; Ge12 6.92 4.06 23.32; Si20 5.41 2.69 22.03; Si22 8.16 5.45 21.74"}, {"state": "Ge in the third atomic layer (between the dimer rows)", "formula": "GeSi₁₁₁H₁₆", "forms_relaxed_by_dft": 2, "bonded_neighbours_Å": {"Ge20": "Si27 2.42, Si26 2.42, Si9 2.42, Si12 2.42"}, "hirshfeld_charges_e": {"Ge20": 0.0}, "gap_eV": {"r²SCAN+rVV10": 0.46, "HSE06-D3(BJ)": 0.83}, "band_edges_from_the_vacuum_eV": {"r²SCAN+rVV10": {"highest_filled": -5.33, "lowest_empty": -4.87}, "HSE06-D3(BJ)": {"highest_filled": -5.49, "lowest_empty": -4.66}}, "dipole_e_Å": -0.15, "positions_Å": "Si9 3.89 1.34 23.33; Si12 6.98 4.10 23.33; Ge20 5.44 2.72 22.08; Si26 6.79 1.32 20.64; Si27 4.08 4.11 20.64"}, {"state": "Ge in the third atomic layer (under a dimer row)", "formula": "GeSi₁₁₁H₁₆", "forms_relaxed_by_dft": 2, "bonded_neighbours_Å": {"Ge22": "Si30 2.38, Si28 2.38, Si14 2.44, Si12 2.44"}, "hirshfeld_charges_e": {"Ge22": -0.01}, "gap_eV": {"r²SCAN+rVV10": 0.47, "HSE06-D3(BJ)": 0.81}, "band_edges_from_the_vacuum_eV": {"r²SCAN+rVV10": {"highest_filled": -5.33, "lowest_empty": -4.87}, "HSE06-D3(BJ)": {"highest_filled": -5.47, "lowest_empty": -4.66}}, "dipole_e_Å": -0.18, "positions_Å": "Si12 6.94 4.05 23.34; Si14 9.37 6.82 23.34; Ge22 8.15 5.44 21.74; Si28 9.51 4.03 20.39; Si30 6.79 6.85 20.39"}, {"state": "Ge in the fourth atomic layer (between the dimer rows)", "formula": "GeSi₁₁₁H₁₆", "forms_relaxed_by_dft": 2, "bonded_neighbours_Å": {"Ge27": "Si38 2.41, Si21 2.42, Si20 2.42, Si35 2.42"}, "hirshfeld_charges_e": {"Ge27": -0.01}, "gap_eV": {"r²SCAN+rVV10": 0.46, "HSE06-D3(BJ)": 0.82}, "band_edges_from_the_vacuum_eV": {"r²SCAN+rVV10": {"highest_filled": -5.33, "lowest_empty": -4.88}, "HSE06-D3(BJ)": {"highest_filled": -5.52, "lowest_empty": -4.7}}, "dipole_e_Å": -0.15, "positions_Å": "Si20 5.45 2.70 22.08; Si21 2.70 5.45 22.08; Ge27 4.10 4.10 20.65; Si35 2.76 2.76 19.16; Si38 5.43 5.43 19.16"}, {"state": "Ge in the fourth atomic layer (under a dimer row)", "formula": "GeSi₁₁₁H₁₆", "forms_relaxed_by_dft": 2, "bonded_neighbours_Å": {"Ge30": "Si40 2.36, Si38 2.38, Si22 2.38, Si24 2.38"}, "hirshfeld_charges_e": {"Ge30": -0.03}, "gap_eV": {"r²SCAN+rVV10": 0.45, "HSE06-D3(BJ)": 0.8}, "band_edges_from_the_vacuum_eV": {"r²SCAN+rVV10": {"highest_filled": -5.33, "lowest_empty": -4.88}, "HSE06-D3(BJ)": {"highest_filled": -5.46, "lowest_empty": -4.66}}, "dipole_e_Å": -0.16, "positions_Å": "Si22 8.17 5.41 21.78; Si24 5.41 8.17 21.78; Ge30 6.82 6.82 20.42; Si38 5.39 5.39 19.17; Si40 8.24 8.23 19.16"}, {"state": "Ge in the sixth atomic layer", "formula": "GeSi₁₁₁H₁₆", "forms_relaxed_by_dft": 2, "bonded_neighbours_Å": {"Ge44": "Si52 2.38, Si38 2.39, Si36 2.39, Si54 2.40"}, "hirshfeld_charges_e": {"Ge44": -0.01}, "gap_eV": {"r²SCAN+rVV10": 0.45, "HSE06-D3(BJ)": 0.8}, "band_edges_from_the_vacuum_eV": {"r²SCAN+rVV10": {"highest_filled": -5.33, "lowest_empty": -4.88}, "HSE06-D3(BJ)": {"highest_filled": -5.48, "lowest_empty": -4.68}}, "dipole_e_Å": -0.16, "positions_Å": "Si36 8.11 2.64 19.20; Si38 5.39 5.44 19.21; Ge44 6.76 4.05 17.83; Si52 5.41 2.70 16.41; Si54 8.17 5.46 16.49"}, {"state": "Ge in the ninth atomic layer", "formula": "GeSi₁₁₁H₁₆", "forms_relaxed_by_dft": 2, "bonded_neighbours_Å": {"Ge70": "Si59 2.38, Si77 2.39, Si76 2.39, Si62 2.39"}, "hirshfeld_charges_e": {"Ge70": -0.01}, "gap_eV": {"r²SCAN+rVV10": 0.45, "HSE06-D3(BJ)": 0.8}, "band_edges_from_the_vacuum_eV": {"r²SCAN+rVV10": {"highest_filled": -5.33, "lowest_empty": -4.88}, "HSE06-D3(BJ)": {"highest_filled": -5.48, "lowest_empty": -4.68}}, "dipole_e_Å": -0.16, "positions_Å": "Si59 4.05 4.05 15.11; Si62 6.81 6.81 15.16; Ge70 5.44 5.44 13.76; Si76 6.82 4.06 12.38; Si77 4.06 6.82 12.38"}]}, "run_times": ["r²SCAN+rVV10 relaxation in VASP, with the learned potential PET-MAD choosing the steps, 18 runs (128 atoms): 825 to 5,420 s each on 32 vCPUs (AMD EPYC, Intel Xeon).", "r²SCAN+rVV10 single point in VASP, after a rough start in RPBE, 18 runs (128 atoms): 1,136 to 3,057 s each on 32 vCPUs (AMD EPYC, Intel Xeon).", "rev-vdW-DF2 single point in VASP, after a rough start in RPBE, 8 runs (128 atoms): 1,263 to 2,061 s each on 32 vCPUs (AMD EPYC, Intel Xeon).", "RPBE single point in VASP, after a rough start in RPBE, 8 runs (128 atoms): 699 to 1,931 s each on 32 vCPUs (AMD EPYC, Intel Xeon).", "HSE06-D3(BJ) single point in VASP, after a rough start in RPBE, 8 runs (128 atoms): 2,695 to 5,727 s each on 32 vCPUs (AMD EPYC, Intel Xeon)."]}